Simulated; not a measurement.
{"material": "Al₃Sc(111) on VSi₂(0001) (C40 structure)", "family": "metal films on silicides and a germanide", "design": {"metal": "Al3Sc(111)", "substrate": "VSi2(0001)"}, "interface": "Al₃Sc(111) on VSi₂(0001) (C40 structure)", "metal_structure": "L1₂", "model": "A clean film on a clean face, at 0 K. It is strained to a common cell with at least six of its atoms to a layer, and never to a smaller one or a multiple of that, even where the two lattices match, so it usually meets the face at many different sites. The work of adhesion is the work to part them, or twice the metal's surface energy if that is less. The contact angle follows from it by the Young–Dupré equation.", "method": "r²SCAN+rVV10 with PAW at 450 eV, in the DFT code. The learned potential PET-MAD searched for the face's reconstruction and the film's placing, and DFT relaxed the lowest that it found, with the ceramic's lower half held and the film's outer layers rigid. There is no dipole correction. Each material's crystal and surface energy, and an insulator's band edges, were calculated once beforehand, and aren't among this design's timed runs.", "check_against_measurements": {"summary": "No measurement of wetting was found for these crystals, so the values are unchecked. On insulating oxides and halides, the same method's changes were 0.73 J/m² off, against 0.84 for predicting none.", "properties": {}}, "known_limit": "The work to part is the strained film's, while the metal's surface energy is the unstrained one. The contact angle, the cap on the work of adhesion and any interface energy therefore mix the two, and may be biased where the strain changes the film's area by over 5%, as it does in this cell. The size of that bias wasn't calculated.", "warnings": ["The film is perfectly ordered, and none of its elements is let gather at a face. Its contact angle is only formal."], "work_of_adhesion_J_per_m2": 2.83, "work_to_part_J_per_m2": 2.83, "work_to_part_before_sides_relax_J_per_m2": 3.06, "work_to_part_by_PET_MAD_J_per_m2": 2.62, "given_back_as_sides_relax_J_per_m2": {"film": 0.09, "ceramic": 0.13}, "contact_angle_degrees": 27, "metal_surface_energy_J_per_m2": 1.5, "ceramic_surface_energy_mean_of_both_faces_J_per_m2": 2.53, "first_layer_above_highest_ceramic_atom_angstrom": 2.14, "first_layer_to_nearest_ceramic_atom": {"Al–V": {"least_angstrom": 2.55, "mean_angstrom": 2.8, "film_atoms": 12, "film_atoms_near_the_least": 9, "near_means_within_angstrom": 0.35}, "Al–Si": {"least_angstrom": 2.46, "mean_angstrom": 2.66, "film_atoms": 12, "film_atoms_near_the_least": 11, "near_means_within_angstrom": 0.35}, "Sc–V": {"least_angstrom": 2.79, "mean_angstrom": 2.9, "film_atoms": 4, "film_atoms_near_the_least": 4, "near_means_within_angstrom": 0.35}, "Sc–Si": {"least_angstrom": 2.54, "mean_angstrom": 2.67, "film_atoms": 4, "film_atoms_near_the_least": 4, "near_means_within_angstrom": 0.35}}, "in_the_top_angstrom_of_a_cell_of_the_bare_face": "2 Si and 1 V", "area_angstrom2": 124.0, "film_principal_strains": [0.0369, 0.0369], "angle_as_laid_between_film_shortest_in_plane_bond_and_face_shortest_repeat_degrees": 19.1, "k_mesh": [3, 3, 1], "crystals": ["VSi₂ is indexed in P6422, with a = 4.522 Å, c = 6.320 Å, as DFT relaxed it. It started from the Crystallography Open Database's entry 1532198, which PET-MAD relaxed first.", "Al₃Sc is indexed in Pm-3m, with a = 4.079 Å, as DFT relaxed it. It started from the Materials Project's entry mp-2121, which PET-MAD relaxed first."], "structure_relaxed_by_PET_MAD": {"cell_angstrom": [[2.261, -11.748, 0.0], [11.305, -3.916, 0.0], [0.0, 0.0, 30.966]], "elements": ["V", "V", "V", "V", "V", "V", "V", "Si", "Si", "Si", "Si", "Si", "Si", "Si", "Si", "Si", "Si", "Si", "Si", "Si", "Si", "V", "V", "V", "V", "V", "V", "V", "Si", "Si", "Si", "Si", "Si", "Si", "Si", "Si", "Si", "Si", "Si", "Si", "Si", "Si", "V", "V", "V", "V", "V", "V", "V", "Si", "Si", "Si", "Si", "Si", "Si", "Si", "Si", "Si", "Si", "Si", "Si", "Si", "Si", "V", "V", "V", "V", "V", "V", "V", "Si", "Si", "Si", "Si", "Si", "Si", "Si", "Si", "Si", "Si", "Si", "Si", "Si", "Si", "V", "V", "V", "V", "V", "V", "V", "Si", "Si", "Si", "Si", "Si", "Si", "Si", "Si", "Si", "Si", "Si", "Si", "Si", "Si", "V", "V", "V", "V", "V", "V", "V", "Si", "Si", "Si", "Si", "Si", "Si", "Si", "Si", "Si", "Si", "Si", "Si", "Si", "Si", "Al", "Al", "Al", "Al", "Al", "Al", "Al", "Al", "Al", "Al", "Al", "Al", "Sc", "Sc", "Sc", "Sc", "Al", "Al", "Al", "Al", "Al", "Al", "Al", "Al", "Al", "Al", "Al", "Al", "Sc", "Sc", "Sc", "Sc", "Al", "Al", "Al", "Al", "Al", "Al", "Al", "Al", "Al", "Al", "Al", "Al", "Sc", "Sc", "Sc", "Sc", "Al", "Al", "Al", "Al", "Al", "Al", "Al", "Al", "Al", "Al", "Al", "Al", "Sc", "Sc", "Sc", "Sc"], "positions_angstrom": [[9.046, -11.747, 5.642], [4.524, -11.747, 5.642], [6.785, -7.831, 5.642], [2.263, -7.831, 5.642], [4.524, -3.915, 5.642], [11.307, -7.831, 5.642], [9.046, -3.915, 5.642], [6.766, -10.419, 5.501], [2.244, -10.419, 5.501], [4.505, -6.503, 5.501], [11.288, -10.419, 5.501], [2.244, -2.587, 5.501], [9.027, -6.503, 5.501], [6.766, -2.587, 5.501], [9.066, -9.16, 5.5], [4.544, -9.16, 5.5], [6.805, -5.244, 5.5], [2.283, -5.244, 5.5], [6.805, -13.076, 5.5], [11.327, -5.244, 5.5], [11.327, -13.076, 5.5], [10.176, -9.79, 7.688], [5.654, -9.79, 7.688], [7.915, -5.874, 7.688], [3.393, -5.874, 7.688], [7.915, -13.706, 7.688], [1.132, -1.958, 7.688], [12.437, -13.706, 7.688], [7.951, -8.47, 7.658], [3.429, -8.47, 7.658], [5.69, -4.554, 7.658], [1.168, -4.554, 7.658], [5.69, -12.386, 7.658], [10.212, -4.554, 7.658], [10.212, -12.386, 7.658], [7.879, -11.11, 7.658], [3.357, -11.11, 7.658], [5.618, -7.194, 7.658], [12.401, -11.11, 7.658], [3.357, -3.278, 7.658], [10.14, -7.194, 7.658], [7.879, -3.278, 7.658], [7.913, -9.79, 9.778], [3.391, -9.79, 9.778], [5.652, -5.874, 9.778], [1.13, -5.874, 9.778], [3.391, -1.958, 9.778], [10.174, -5.874, 9.778], [10.174, -13.706, 9.778], [10.2, -11.11, 9.778], [5.678, -11.11, 9.778], [7.939, -7.194, 9.778], [3.417, -7.194, 9.778], [5.678, -3.278, 9.778], [1.156, -3.278, 9.778], [12.461, -15.026, 9.778], [5.627, -8.47, 9.778], [12.41, -12.386, 9.778], [3.366, -4.554, 9.778], [10.149, -8.47, 9.778], [1.105, -0.638, 9.778], [7.888, -4.554, 9.778], [7.888, -12.386, 9.778], [9.044, -11.756, 11.876], [4.514, -11.743, 11.881], [6.779, -7.825, 11.879], [2.259, -7.832, 11.897], [4.518, -3.916, 11.891], [11.308, -7.837, 11.881], [9.044, -3.917, 11.891], [6.786, -10.471, 11.859], [2.262, -10.475, 11.887], [4.515, -6.549, 11.884], [11.326, -10.491, 11.876], [2.259, -2.641, 11.892], [9.042, -6.553, 11.868], [6.789, -2.646, 11.878], [9.041, -9.108, 11.863], [4.5, -9.089, 11.875], [6.779, -5.19, 11.883], [2.26, -5.19, 11.89], [6.782, -13.026, 11.864], [11.304, -5.191, 11.893], [11.315, -13.033, 11.881], [10.168, -9.819, 13.918], [5.659, -9.766, 13.913], [7.927, -5.877, 13.969], [3.384, -5.881, 14.0], [7.896, -13.711, 13.95], [1.129, -1.954, 13.995], [12.445, -13.7, 13.996], [7.943, -8.466, 13.97], [3.429, -8.456, 14.037], [5.679, -4.559, 14.004], [1.147, -4.596, 14.014], [5.657, -12.422, 13.945], [10.214, -4.512, 14.019], [10.195, -12.427, 13.973], [7.883, -11.115, 13.959], [3.373, -11.063, 14.01], [5.629, -7.163, 13.985], [12.398, -11.12, 14.039], [3.347, -3.314, 14.017], [10.169, -7.158, 13.946], [7.881, -3.279, 14.0], [7.922, -9.805, 16.01], [3.431, -9.743, 16.178], [5.734, -5.856, 16.106], [1.096, -5.911, 16.171], [3.306, -1.954, 16.034], [10.243, -5.874, 16.028], [10.082, -13.733, 16.088], [10.097, -11.158, 16.034], [5.651, -11.032, 15.924], [8.008, -7.206, 16.116], [3.515, -7.135, 16.16], [5.54, -3.232, 16.073], [1.098, -3.322, 16.154], [12.436, -15.001, 16.226], [5.745, -8.456, 16.046], [12.314, -12.442, 16.151], [3.374, -4.56, 16.222], [10.185, -8.553, 15.923], [1.138, -0.576, 16.151], [8.012, -4.585, 16.086], [7.811, -12.394, 16.082], [3.994, -2.876, 18.39], [9.531, -4.87, 18.378], [4.886, -8.826, 18.43], [10.762, -10.618, 18.403], [1.716, -4.684, 18.436], [7.094, -6.769, 18.399], [2.802, -10.81, 18.454], [8.698, -12.708, 18.384], [1.102, -1.925, 18.334], [6.781, -3.87, 18.254], [2.242, -7.805, 18.271], [7.932, -9.796, 18.581], [4.392, -5.805, 18.554], [10.063, -7.719, 18.36], [5.706, -11.768, 18.394], [11.389, -13.685, 18.539], [6.192, -5.494, 20.801], [0.551, -3.532, 20.738], [7.371, -11.375, 20.768], [1.724, -9.435, 20.792], [3.892, -7.502, 20.778], [9.602, -9.396, 20.738], [2.838, -1.592, 20.761], [8.436, -3.61, 20.753], [3.322, -4.467, 20.774], [8.982, -6.453, 20.724], [4.514, -10.426, 20.768], [10.158, -12.317, 20.765], [6.705, -8.427, 20.766], [1.142, -6.496, 20.775], [5.65, -2.577, 20.754], [-0.012, -0.612, 20.768], [2.808, -6.153, 23.111], [8.461, -8.111, 23.111], [3.939, -12.027, 23.111], [9.591, -13.985, 23.111], [5.069, -4.195, 23.111], [10.722, -6.153, 23.111], [6.2, -10.069, 23.111], [11.852, -12.027, 23.111], [5.634, -7.132, 23.111], [11.287, -9.09, 23.111], [6.765, -13.006, 23.111], [12.417, -14.964, 23.111], [2.243, -3.216, 23.111], [7.896, -5.174, 23.111], [3.374, -9.09, 23.111], [9.026, -11.048, 23.111], [3.939, -2.89, 25.466], [9.591, -4.848, 25.466], [5.069, -8.764, 25.466], [10.722, -10.722, 25.466], [1.678, -4.848, 25.466], [7.33, -6.806, 25.466], [2.808, -10.722, 25.466], [8.461, -12.68, 25.466], [1.112, -1.91, 25.466], [6.765, -3.869, 25.466], [2.243, -7.785, 25.466], [7.896, -9.743, 25.466], [4.504, -5.827, 25.466], [10.156, -7.785, 25.466], [5.634, -11.701, 25.466], [11.287, -13.659, 25.466]]}, "structure_relaxed_by_DFT": {"cell_angstrom": [[2.261, -11.748, 0.0], [11.305, -3.916, 0.0], [0.0, 0.0, 30.966]], "elements": ["V", "V", "V", "V", "V", "V", "V", "Si", "Si", "Si", "Si", "Si", "Si", "Si", "Si", "Si", "Si", "Si", "Si", "Si", "Si", "V", "V", "V", "V", "V", "V", "V", "Si", "Si", "Si", "Si", "Si", "Si", "Si", "Si", "Si", "Si", "Si", "Si", "Si", "Si", "V", "V", "V", "V", "V", "V", "V", "Si", "Si", "Si", "Si", "Si", "Si", "Si", "Si", "Si", "Si", "Si", "Si", "Si", "Si", "V", "V", "V", "V", "V", "V", "V", "Si", "Si", "Si", "Si", "Si", "Si", "Si", "Si", "Si", "Si", "Si", "Si", "Si", "Si", "V", "V", "V", "V", "V", "V", "V", "Si", "Si", "Si", "Si", "Si", "Si", "Si", "Si", "Si", "Si", "Si", "Si", "Si", "Si", "V", "V", "V", "V", "V", "V", "V", "Si", "Si", "Si", "Si", "Si", "Si", "Si", "Si", "Si", "Si", "Si", "Si", "Si", "Si", "Al", "Al", "Al", "Al", "Al", "Al", "Al", "Al", "Al", "Al", "Al", "Al", "Sc", "Sc", "Sc", "Sc", "Al", "Al", "Al", "Al", "Al", "Al", "Al", "Al", "Al", "Al", "Al", "Al", "Sc", "Sc", "Sc", "Sc", "Al", "Al", "Al", "Al", "Al", "Al", "Al", "Al", "Al", "Al", "Al", "Al", "Sc", "Sc", "Sc", "Sc", "Al", "Al", "Al", "Al", "Al", "Al", "Al", "Al", "Al", "Al", "Al", "Al", "Sc", "Sc", "Sc", "Sc"], "positions_angstrom": [[9.046, -11.747, 5.642], [4.524, -11.747, 5.642], [6.785, -7.831, 5.642], [2.263, -7.831, 5.642], [4.524, -3.915, 5.642], [11.307, -7.831, 5.642], [9.046, -3.915, 5.642], [6.766, -10.419, 5.501], [2.244, -10.419, 5.501], [4.505, -6.503, 5.501], [11.288, -10.419, 5.501], [2.244, -2.587, 5.501], [9.027, -6.503, 5.501], [6.766, -2.587, 5.501], [9.066, -9.16, 5.5], [4.544, -9.16, 5.5], [6.805, -5.244, 5.5], [2.283, -5.244, 5.5], [6.805, -13.076, 5.5], [11.327, -5.244, 5.5], [11.327, -13.076, 5.5], [10.176, -9.79, 7.688], [5.654, -9.79, 7.688], [7.915, -5.874, 7.688], [3.393, -5.874, 7.688], [7.915, -13.706, 7.688], [1.132, -1.958, 7.688], [12.437, -13.706, 7.688], [7.951, -8.47, 7.658], [3.429, -8.47, 7.658], [5.69, -4.554, 7.658], [1.168, -4.554, 7.658], [5.69, -12.386, 7.658], [10.212, -4.554, 7.658], [10.212, -12.386, 7.658], [7.879, -11.11, 7.658], [3.357, -11.11, 7.658], [5.618, -7.194, 7.658], [12.401, -11.11, 7.658], [3.357, -3.278, 7.658], [10.14, -7.194, 7.658], [7.879, -3.278, 7.658], [7.913, -9.79, 9.778], [3.391, -9.79, 9.778], [5.652, -5.874, 9.778], [1.13, -5.874, 9.778], [3.391, -1.958, 9.778], [10.174, -5.874, 9.778], [10.174, -13.706, 9.778], [10.2, -11.11, 9.778], [5.678, -11.11, 9.778], [7.939, -7.194, 9.778], [3.417, -7.194, 9.778], [5.678, -3.278, 9.778], [1.156, -3.278, 9.778], [12.461, -15.026, 9.778], [5.627, -8.47, 9.778], [12.41, -12.386, 9.778], [3.366, -4.554, 9.778], [10.149, -8.47, 9.778], [1.105, -0.638, 9.778], [7.888, -4.554, 9.778], [7.888, -12.386, 9.778], [9.054, -11.765, 11.875], [4.518, -11.745, 11.885], [6.78, -7.829, 11.882], [2.264, -7.837, 11.903], [4.524, -3.92, 11.899], [11.313, -7.846, 11.887], [9.048, -3.926, 11.897], [6.79, -10.482, 11.865], [2.263, -10.474, 11.9], [4.519, -6.552, 11.897], [11.329, -10.5, 11.883], [2.264, -2.648, 11.9], [9.044, -6.556, 11.88], [6.798, -2.657, 11.894], [9.043, -9.11, 11.87], [4.504, -9.093, 11.881], [6.778, -5.195, 11.9], [2.264, -5.202, 11.902], [6.79, -13.037, 11.872], [11.306, -5.194, 11.9], [11.32, -13.043, 11.891], [10.166, -9.831, 13.925], [5.674, -9.769, 13.917], [7.932, -5.889, 14.0], [3.379, -5.888, 14.019], [7.901, -13.72, 13.977], [1.131, -1.966, 14.008], [12.455, -13.709, 14.019], [7.941, -8.474, 13.977], [3.43, -8.465, 14.056], [5.677, -4.565, 14.03], [1.147, -4.605, 14.033], [5.67, -12.429, 13.95], [10.228, -4.528, 14.034], [10.207, -12.434, 13.987], [7.895, -11.132, 13.962], [3.383, -11.072, 14.026], [5.628, -7.18, 14.01], [12.404, -11.127, 14.062], [3.342, -3.322, 14.035], [10.161, -7.175, 13.963], [7.89, -3.299, 14.026], [7.941, -9.826, 16.003], [3.473, -9.75, 16.195], [5.754, -5.865, 16.122], [1.071, -5.927, 16.224], [3.298, -1.961, 16.035], [10.245, -5.88, 16.035], [10.062, -13.736, 16.108], [10.093, -11.167, 16.059], [5.655, -11.039, 15.919], [8.023, -7.242, 16.188], [3.564, -7.137, 16.195], [5.509, -3.237, 16.113], [1.088, -3.324, 16.187], [12.435, -15.004, 16.266], [5.78, -8.485, 16.08], [12.294, -12.465, 16.179], [3.373, -4.582, 16.266], [10.195, -8.573, 15.943], [1.15, -0.582, 16.179], [8.028, -4.615, 16.125], [7.795, -12.397, 16.133], [3.991, -2.857, 18.394], [9.531, -4.859, 18.372], [4.918, -8.817, 18.425], [10.669, -10.61, 18.402], [1.732, -4.645, 18.451], [7.097, -6.709, 18.424], [2.821, -10.799, 18.462], [8.675, -12.752, 18.406], [1.12, -1.918, 18.34], [6.774, -3.852, 18.256], [2.281, -7.854, 18.274], [7.843, -9.696, 18.547], [4.37, -5.798, 18.559], [10.07, -7.702, 18.35], [5.683, -11.758, 18.358], [11.408, -13.68, 18.551], [6.192, -5.471, 20.811], [0.532, -3.524, 20.764], [7.363, -11.356, 20.764], [1.734, -9.416, 20.802], [3.902, -7.493, 20.792], [9.573, -9.381, 20.738], [2.828, -1.58, 20.758], [8.438, -3.576, 20.774], [3.334, -4.469, 20.8], [8.991, -6.441, 20.748], [4.512, -10.419, 20.781], [10.158, -12.323, 20.785], [6.709, -8.399, 20.759], [1.134, -6.482, 20.705], [5.644, -2.568, 20.744], [-0.022, -0.599, 20.742], [2.806, -6.138, 23.116], [8.458, -8.096, 23.116], [3.936, -12.012, 23.116], [9.589, -13.97, 23.116], [5.067, -4.18, 23.116], [10.719, -6.138, 23.116], [6.197, -10.054, 23.116], [11.85, -12.012, 23.116], [5.632, -7.117, 23.116], [11.284, -9.075, 23.116], [6.762, -12.991, 23.116], [12.415, -14.95, 23.116], [2.24, -3.201, 23.116], [7.893, -5.159, 23.116], [3.371, -9.075, 23.116], [9.024, -11.033, 23.116], [3.936, -2.875, 25.472], [9.589, -4.833, 25.472], [5.067, -8.749, 25.472], [10.719, -10.707, 25.472], [1.675, -4.833, 25.472], [7.328, -6.791, 25.472], [2.806, -10.707, 25.472], [8.458, -12.665, 25.472], [1.11, -1.896, 25.472], [6.762, -3.854, 25.472], [2.24, -7.77, 25.472], [7.893, -9.728, 25.472], [4.502, -5.812, 25.472], [10.154, -7.77, 25.472], [5.632, -11.686, 25.472], [11.284, -13.644, 25.472]]}, "run_times": ["search of a film's placings with PET-MAD (190 atoms): 132 s on 16 vCPUs (AMD EPYC).", "r²SCAN+rVV10 relaxation of a slab, 5 runs (64 to 190 atoms): 67 to 483 s each on 16 vCPUs (AMD EPYC, Intel Xeon)."]}